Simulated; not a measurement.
{"formula": "SrPd4Au8", "space_group": "I4/mmm", "property": "relaxed structure and formation energy", "method": {"name": "r²SCAN", "program": "dft", "known_error": "On alloys and other crystals with few anions or none in our tests, it missed measured formation enthalpies by 0.05 eV per atom and volumes by 1.5% on average. Its competing phases and elements may have used any of our builds. Put on one zero, their energies agreed within 0.13 meV per atom in nine of ten, but about one magnetic run in fifty ended in another state."}, "notes": ["A learned potential took the relaxation's first steps, and DFT finished it. No distortion of lower symmetry was looked for, except any that an order of spins or orbitals brings, so the crystal may be unstable against one.", "The values with spin–orbit coupling rest on a further run, with no atom moved. All the others leave it out.", "The hull is built from a list of measured and predicted phases of these elements, in the same method. Most of those were relaxed by a learned potential and then loosely by DFT, which in a few left the potential's cell as it was.", "In our tests the cohesive energies of 22 transition metals missed by 0.4 eV per atom on average, and a compound carries its elements' errors in proportion.", "The states at the Fermi level are averaged over about 0.1 eV.", "A label such as Au1 counts that element's sites, in the structure's order.", "The formation energy is relative to fcc Sr (ferromagnetic in r²SCAN, unlike the real metal; the moments lower that metal by about 8 meV per Sr atom), fcc Pd (ferromagnetic in r²SCAN, unlike the real metal; the moments lower that metal by about 10 meV per Pd atom) and fcc Au.", "Our list of phases has no other structure of this formula, so none was compared."], "structure": {"cell": {"a": 9.265, "c": 5.566}, "sites": [["Sr", "2a", 0, 0, 0], ["Pd", "8f", 0.25, 0.25, 0.25], ["Au", "8i", 0.3417, 0, 0], ["Au", "8j", 0.2781, 0.5, 0]], "relaxed_in": "r²SCAN", "before_relaxation": {"source": "a calculated one from the Alexandria database", "space_group": "I4/mmm", "cell": {"a": 9.365, "c": 5.61}, "sites": [["Sr", "2a", 0, 0, 0], ["Pd", "8f", 0.25, 0.25, 0.25], ["Au", "8i", 0.3426, 0, 0], ["Au", "8j", 0.2785, 0.5, 0]]}}, "values": {"formation_energy_eV_per_atom": -0.283, "energy_above_hull_meV_per_atom": 23, "cohesive_energy_eV_per_atom": 3.79, "band_gap_eV": 0.0, "states_at_fermi_level_per_eV_per_atom": 0.34, "unenhanced_sommerfeld_coefficient_mJ_per_K2_per_mol_of_atoms": 0.81, "density_g_per_cm3": 14.52, "volume_Å3_per_atom": 18.38, "magnetic_order": "none", "formation_energy_with_spin_orbit_eV_per_atom": -0.279, "band_gap_with_spin_orbit_eV": 0.0, "states_at_fermi_level_with_spin_orbit_per_eV_per_atom": 0.36, "dimensions_of_bonding": 3, "is_polar": false, "nearest_neighbours_Å": {"Pd–Au": 2.71, "Sr–Au": 3.17}, "neighbours": {"Sr": "12 Au (4 at 3.17 and 8 at 3.46 Å) and 8 Pd at 3.56 Å", "Pd": "8 Au (4 at 2.71 and 4 at 2.83 Å), 2 Pd at 2.78 Å and 2 Sr at 3.56 Å [icosahedron]", "Au1": "4 Pd at 2.83 Å, 9 Au (5 at 2.93 to 3.00 and 4 at 3.47 Å) and 1 Sr at 3.17 Å", "Au2": "4 Pd at 2.71 Å, 6 Au (2 at 2.91, 2 at 2.96 and 2 at 3.00 Å) and 2 Sr at 3.46 Å [distorted icosahedron]"}, "lowest_mixture_of_other_formulas": [{"formula": "Pd4Au7", "space_group": "P-1", "share_of_atoms": 0.538, "formation_energy_eV_per_atom": -0.107, "structure_is_by_analogy": true}, {"formula": "SrPdAu4", "space_group": "P-6m2", "share_of_atoms": 0.252, "formation_energy_eV_per_atom": -0.532, "structure_is_by_analogy": true}, {"formula": "SrPd2Au3", "space_group": "P6/mmm", "share_of_atoms": 0.21, "formation_energy_eV_per_atom": -0.543, "structure_is_by_analogy": true}], "energy_above_that_mixture_meV_per_atom": 23}, "notes_on_the_results": {"notes": ["The relaxed crystal is itself among the listed phases, one from Alexandria.", "No lower state came from starting with parallel spins."]}, "run_times": {"relaxation_and_ground_state": ["The learned potential PET-MAD, first guess at the structure, which DFT may not use (13 atoms): 15 s on 4 vCPUs (AMD EPYC).", "r²SCAN single point, 5 runs (13 atoms): from 9 s (45 k-points, spin-polarised) to 36 s (360 k-points) on 4 vCPUs, summing to 1.9 min.", "r²SCAN relaxation (13 atoms, 160 k-points, 4 steps): 22 s on 4 vCPUs (Intel Xeon 6975P-C).", "r²SCAN single point with band energies (13 atoms, 180 k-points, bands at 94 k-points): 68 s on 4 vCPUs (Intel Xeon Platinum 8488C).", "r²SCAN single point with density of states (13 atoms, 6×6×6 k-mesh, 12×12×12 k-mesh for the density of states): 58 s on 4 vCPUs (Intel Xeon Platinum 8259CL).", "r²SCAN+SOC single point with density of states (13 atoms, 6×6×6 k-mesh, 12×12×12 k-mesh for the density of states): 46 s on 16 vCPUs (AMD EPYC).", "Together these used 31 vCPU-minutes."]}}